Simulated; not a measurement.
{"formula": "Mg6PtZn5", "space_group": "P2/m", "property": "Bader charges", "method": {"name": "r²SCAN, with Bader's analysis of the density", "program": "our DFT code", "known_error": "In our tests on over 100 crystals, our DFT code's and VASP's mean charges of an element differed by 0.01 e in the median, and by about 0.3 e at most, in perchlorates, where our DFT code's match a calculation with all the electrons."}, "notes": ["Sites are numbered by element in the order of the structure's list, and are given only where an element's atoms differ by 0.05 e or more.", "A Bader charge is not an oxidation state: in a salt it's usually smaller, and in an alloy it also counts how the atoms share the space.", "Our own script averages the atoms' charges, and gives any maximum of the density on a bond between two like atoms of a non-metal or metalloid to those atoms.", "Electrons between the atoms, as in an electride, count as an atom's unless the density has a maximum there.", "The values leave out spin–orbit coupling."], "values": {"mean_charges_e": {"Mg": 1.56, "Pt": -2.78, "Zn": -1.31}, "charges_of_unlike_sites_e": {"Zn1": -1.19, "Zn2": -1.22, "Zn3": -1.47}, "mean_basin_volumes_Å3": {"Mg": 6.1, "Pt": 35.1, "Zn": 26.2}}, "structure": {"cell": {"a": 4.667, "b": 6.301, "c": 7.233, "beta": 107.69}, "sites": [["Mg", "2i", 0, 0.2427, 0], ["Mg", "4o", 0.2904, 0.2453, 0.674], ["Pt", "1d", 0.5, 0, 0], ["Zn", "1e", 0.5, 0.5, 0], ["Zn", "2m", 0.2309, 0, 0.3348], ["Zn", "2n", 0.2247, 0.5, 0.3413]], "relaxed_in": "r²SCAN", "starting_structure": "a calculated one from the Alexandria database"}, "ground_state": {"method": "r²SCAN", "program": "our DFT code", "energy_above_hull_meV_per_atom": 71, "magnetic_order": "none"}, "run_times": {"this_property": ["Our DFT code, r²SCAN single point with Bader charges (12 atoms, 440 k-points): 19 s on 16 vCPUs (AMD EPYC)."]}}